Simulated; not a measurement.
{"formula": "Fe(NH3)3F3", "space_group": "P2_1/c", "property": "refractive index and optical absorption", "method": {"name": "r²SCAN+U+rVV10 by independent particles, moved to HSE06's gap, without excitons, local fields, phonons or spin–orbit coupling", "program": "dft", "known_error": "We have no test on magnets, and in our tests on 54 other crystals with direct gaps over 1.2 eV, it missed the refractive index measured below the gap by 3% on average."}, "notes": ["In a magnet one shift for all transitions is crude, and those within an ion's own shell, which colour many such crystals, are missing.", "The onsets share the error of HSE06's gap. In our tests on 44 magnetic insulators of 3d metals, HSE06 missed the measured gap, mostly an edge of absorption, by 0.7 eV on average, and was usually too wide.", "Coordinates of k are in the reciprocal axes of the conventional cell.", "The remaining notes are on the crystal's structure and ground state.", "In our tests on oxides, the gap in r²SCAN with a U missed measured ones by 0.5 eV on average, and was about as often too wide as too narrow.", "r²SCAN+U+rVV10 can choose the wrong magnetic order, or give one to a crystal that really has none."], "caution": "The crystal's structure or ground state is in some doubt; see the notes after the results.", "structure": {"cell": {"a": 7.245, "b": 9.496, "c": 10.463, "beta": 132.38}, "sites": [["Fe", "4e", 0.2257, 0.2471, 0.3531], ["N", "4e", 0.0701, 0.6593, 0.1705], ["N", "4e", 0.2113, 0.066, 0.2278], ["N", "4e", 0.4689, 0.6842, 0.6188], ["H", "4e", 0.0318, 0.6692, 0.0572], ["H", "4e", 0.0446, 0.0138, 0.1575], ["H", "4e", 0.0855, 0.5536, 0.1936], ["H", "4e", 0.2389, 0.706, 0.2662], ["H", "4e", 0.2366, 0.0882, 0.1449], ["H", "4e", 0.3191, 0.7498, 0.5365], ["H", "4e", 0.3462, 0.5051, 0.8167], ["H", "4e", 0.4118, 0.5853, 0.5665], ["H", "4e", 0.4894, 0.1807, 0.7663], ["F", "4e", 0.0077, 0.6564, 0.8652], ["F", "4e", 0.2494, 0.0844, 0.9684], ["F", "4e", 0.4625, 0.1604, 0.5775]], "relaxed_in": "r²SCAN+U+rVV10 (U = 2.5 eV on Fe)", "starting_structure": "a calculated one from the Materials Project"}, "values": {"refractive_index_at_long_wavelengths": 1.54, "electronic_permittivity": 2.37, "refractive_index_at_589_nm": 1.56, "birefringence_at_long_wavelengths": 0.009, "birefringence_at_589_nm": 0.008, "abbe_number": 41, "onset_of_direct_absorption_at_1_per_μm_eV": 4.66, "onset_above_band_gap_eV": 0.69, "onset_of_direct_absorption_at_10_per_μm_eV": 5.43, "direct_absorption_at_589_nm_per_μm": 0, "efficiency_of_an_ideal_solar_cell_0.5_μm_thick_by_direct_absorption_percent": 0.0}, "ground_state": {"method": "r²SCAN+U+rVV10", "program": "dft", "energy_above_hull_meV_per_atom": 0, "magnetic_order": "antiferromagnetic"}, "notes_on_the_results": {"notes": ["Every transition is moved up by 1.00 eV, which makes the least direct gap 3.98 eV, as in HSE06. That is also its band gap, to within 0.02 eV.", "The transition across r²SCAN+U+rVV10's least direct gap, at the zone-boundary point k = (0.5, 0, 0), is forbidden or nearly so: its Kane energy 2|p|²/m is under 0.01 eV. The first transition at that point whose mean Kane energy is 1 eV or more lies 2.32 eV higher.", "Direct absorption that is under 1 per μm, but can still matter in a thick piece, begins at the least direct gap of 3.98 eV.", "Some polarisation reaches 1 per μm at 4.17 eV, and each has done so by 4.93 eV. But they don't all reach it at once until 5.37 eV.", "Up to 11 eV, the mean ε₂, smoothed by 0.1 eV, has peaks of 0.78 at 5.5 eV, 2.3 at 6.3 eV and 1.8 at 8.1 eV.", "The remaining notes are on the crystal's structure and ground state.", "The lowest calculated mixture of competing phases rests on the fitted energy of Fe, with which that metal's compounds are usually off by 0.1 eV for each of its atoms, and seldom by over 0.3. Alloys and other metal-rich compounds of Fe are left out in r²SCAN+U+rVV10, and one of them might lower the mixture."]}, "run_times": {"this_property": ["HSE06 single point with band energies (64 atoms, 16 k-points, bands at 4 k-points, spin-polarised): 69 s on 32 vCPUs (Intel Xeon).", "r²SCAN+U+rVV10 single point with independent-particle optics (64 atoms, 72 k-points, 36-point k-mesh for the optics, 282 bands, k·p interpolation between the k-points, spin-polarised): 4.1 min on 16 vCPUs (Intel Xeon).", "r²SCAN+U+rVV10 single point with independent-particle optics (64 atoms, 72 k-points, 1 k-point for the optics, 106 empty bands, spin-polarised): 4.0 min on 16 vCPUs (Intel Xeon).", "Together these used 2.8 vCPU-hours."]}}